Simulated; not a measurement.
{"formula": "Ba2MoO5", "space_group": "I4mm", "property": "Pockels effect", "method": {"name": "r²SCAN perturbation theory for χ⁽²⁾, the Raman tensors, the Born charges and the vibrations at Γ, in a clamped cell at 0 K and at low optical frequency", "program": "The DFT code, with our own scripts for combining those by Veithen, Gonze and Ghosez's formula", "known_error": "In our tests on ten bulk crystals with gaps over 1.5 eV in r²SCAN, a main entry was typically 16% from the measured one and 0.6 to 1.3 times it, but three or four times off against films of AlN and GaN, and other entries were rougher."}, "notes": ["r is in Voigt's notation, with x, y and z along a, b and c. Symmetry gives the entries that aren't listed, and all change sign in the inverted crystal.", "Each largest value is over all polarisations of the light and directions of the field. The field's sense, which isn't given, is the one that makes r positive, and its parts' signs follow that.", "A field E changes the refractive index n by −n³rE/2.", "The remaining notes are on the crystal's structure and ground state.", "In a wide-gap oxide of Ti, V, Nb, Ta, Mo or W, the gap in r²SCAN is typically 0 to 15% below the measured edge of absorption, by our tests."], "caution": "The crystal's structure or ground state is in some doubt; see the notes after the results.", "values": {"largest_r_pm_per_V": 2.55, "largest_n3r_pm_per_V": 15.0, "largest_n3r_over_the_permittivity_along_the_field_pm_per_V": 1.6, "of_the_largest_r": {"light_polarised": "at θ = 25° from z, at any φ", "field": "at θ = 37° from z and at the light's φ plus 180°", "electrons_part_pm_per_V": -0.42, "ions_part_pm_per_V": 2.97, "clamped_permittivity_along_the_field": 12.7, "vibrations_that_give_most": [{"frequency_cm-1": 128, "part_pm_per_V": 2.27, "kinetic_energy": "39% on Ba, 34% on Mo and 27% on O"}, {"frequency_cm-1": 97, "part_pm_per_V": 0.41, "kinetic_energy": "82% on Ba and 17% on O"}]}, "of_the_largest_n3r": {"light_polarised": "at θ = 32° from z, at any φ", "field": "at θ = 46° from z and at the light's φ plus 180°", "refractive_index": 1.812, "r_pm_per_V": 2.53, "electrons_part_pm_per_V": -0.26, "ions_part_pm_per_V": 2.79, "vibrations_that_give_most": [{"frequency_cm-1": 128, "part_pm_per_V": 1.75, "kinetic_energy": "39% on Ba, 34% on Mo and 27% on O"}, {"frequency_cm-1": 97, "part_pm_per_V": 0.57, "kinetic_energy": "82% on Ba and 17% on O"}]}, "of_the_largest_n3r_over_the_permittivity": {"light_polarised": "along c", "field": "along c", "refractive_index": 1.787, "r_pm_per_V": 2.49, "electrons_part_pm_per_V": -0.79, "ions_part_pm_per_V": 3.28, "clamped_permittivity_along_the_field": 8.87, "vibrations_that_give_most": [{"frequency_cm-1": 128, "part_pm_per_V": 3.4, "kinetic_energy": "39% on Ba, 34% on Mo and 27% on O"}]}, "r_pm_per_V": {"r33": 2.49, "r51": -2.02, "r13": -0.14}, "electrons_parts_pm_per_V": {"r33": -0.79, "r51": -0.29, "r13": -0.26}, "ions_parts_pm_per_V": {"r33": 3.28, "r51": -1.73, "r13": 0.13}, "refractive_indices_for_light_polarised": {"across c": 1.884, "along c": 1.787}}, "structure": {"cell": {"a": 6.161, "c": 7.734}, "sites": [["Ba", "4b", 0, 0.5, 0], ["Mo", "2a", 0, 0, 0.254], ["O", "2a", 0, 0, 0.4802], ["O", "8c", 0.2087, 0.2087, 0.1916]], "relaxed_in": "r²SCAN", "starting_structure": "a calculated one from the Alexandria database"}, "ground_state": {"method": "r²SCAN", "program": "dft", "energy_above_hull_meV_per_atom": 96, "magnetic_order": "none"}, "notes_on_the_results": {"notes": ["The electrons' response keeps r²SCAN's own gap, which is about 3.5 eV on its k-mesh, though a mesh can miss the band edges. The cell is clamped, as above its acoustic resonances, so the part that a piezoelectric strain adds is left out.", "The remaining notes are on the crystal's structure and ground state.", "In a separate calculation of its elastic constants at 0 K, a strain lowered the structure's energy, so it came out mechanically unstable. These values are for it undistorted.", "The crystal lies 96 meV per atom above another structure of this formula, one built by analogy with a form of Ba₂IrO₅, in space group Pna2_1."]}, "run_times": {"this_property": ["r²SCAN DFPT Raman tensors and χ⁽²⁾ with their ground state (8 atoms, 3×3×3 k-mesh, 5×5×5 k-mesh for the density and further k-points of its own for the field's response): 18 s on 16 vCPUs (AMD EPYC).", "r²SCAN DFPT Γ-point phonons, permittivity and Born charges with their ground state (8 atoms, 75 k-points, further k-points of its own for the field's response): 12 s on 16 vCPUs (Intel Xeon).", "Together these used 8.0 vCPU-minutes."]}}